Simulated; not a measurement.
{"formula": "AgZn2GaSe4", "space_group": "I-42m", "property": "point defect", "of": {"defect": "Ga vacancy"}, "method": {"name": "HSE06 supercell at one k-point, with the atoms held where r²SCAN left them after a search in PBEsol, and corrected for its size", "program": "VASP 6.6.1, with our DFT code for the band gap and the permittivities, and pydefect 0.10.1 for the correction", "known_error": "This sort of defect wasn't checked systematically, but donors' levels deeper than 0.1 eV were 0.3 eV from measured ones on average, and anion vacancies' 0.5 eV; it binds localised holes less deeply than our study in r²SCAN, by up to 2 eV in the widest gaps."}, "notes": ["Charges from +1 to −3 were calculated, in a supercell of 48 atoms whose images lie 10.8 Å apart. There, at one mean-value k-point, away from Γ, VASP relaxed 27 defect structures with PBEsol, and then, with r²SCAN, the best at each charge that the defect held. A relaxation stops, often at its first step in the second functional, once it is predicted to gain under 4 meV more in the first or 8 meV in the second, and that gain is counted. One that runs out of steps may have up to 50 meV left. The size correction (after Kumagai and Oba) uses a static permittivity of 10.0 to 10.1 by axis.", "VASP then ran HSE06 on six of the defect's structures and on the perfect cell, with the atoms held. Those are the states that were stable in r²SCAN or might become so, and the hybrid hasn't tested any other charge. The valence-band top is the perfect cell's highest level, moved by r²SCAN's step from its k-point to the true top, and the gap of 1.8 eV is HSE06's by our DFT code.", "At a charge of −1 or above, the vacancy's holes can bond the anions around it in many ways. So further starting structures brought those anions together, or moved one towards the empty site. The most promising new structures, if any, were also relaxed in r²SCAN, and count where it finds them clearly lower. A still lower one isn't ruled out.", "The remaining notes are on the crystal's structure and ground state.", "r²SCAN puts Cu's and Ag's filled d levels too high, so such a compound's gap is typically 0.6 to 1.1 eV too narrow, and can close."], "caution": "Some of these results are doubtful; see the notes after them.", "values": {"host_band_gap_eV": 1.84, "stable_charges": null, "transition_levels": [{"charges": "+1/0", "above_valence_band_eV": 0.74, "below_conduction_band_eV": 1.09}, {"charges": "0/-1", "above_valence_band_eV": null, "below_conduction_band_eV": null}, {"charges": "-1/-2", "above_valence_band_eV": null, "below_conduction_band_eV": null}, {"charges": "-2/-3", "above_valence_band_eV": null, "below_conduction_band_eV": null}]}, "structure": {"cell": {"a": 5.823, "c": 11.212}, "sites": [["Ag", "2a", 0, 0, 0], ["Zn", "4d", 0, 0.5, 0.25], ["Ga", "2b", 0, 0, 0.5], ["Se", "8i", 0.2346, 0.2346, 0.3707]], "relaxed_in": "r²SCAN", "starting_structure": "a calculated one from the Materials Project"}, "ground_state": {"method": "r²SCAN", "program": "our DFT code", "energy_above_hull_meV_per_atom": 9, "magnetic_order": "none"}, "notes_on_the_results": {"notes": ["A hybrid can put a charge's structures and spins in another order than r²SCAN does, and tends to favour bonds between anions. So any other one that r²SCAN had relaxed was to be repeated too, if by r²SCAN's differences of energy it would come within 0.2 eV of being stable in HSE06, or within 0.8 eV where it has more such bonds than r²SCAN's choice. That added two runs, at a charge of +1 and −1. For the charge of −1, a state with one more such bond and no unpaired electron lies 0.10 eV below the first one that HSE06 ran, and takes its place. r²SCAN had put it 0.29 eV above its own choice.", "The level (+1/0) lies 0.74 eV above the valence-band top and 1.09 eV below the conduction-band bottom.", "At a charge of −3, its 4 nearest Se (at first 2.42 Å away) move about 0.15 Å inwards. At a charge of −2, with one unpaired electron and 65% of the atoms' spin on two Se, its 4 nearest Se (at first 2.42 Å away) move about 0.15 Å inwards. At a charge of −1, its 4 nearest Se (at first 2.42 Å away) move by 0.1 to 0.5 Å inwards, and two Se have formed a bond of 2.47 Å. At a charge of 0, with one unpaired electron and 68% of the atoms' spin on two Se, its 4 nearest Se (at first 2.42 Å away) move by 0.1 to 0.4 Å inwards, and two Se have formed a bond of 2.47 Å. At a charge of +1, its 4 nearest Se (at first 2.42 Å away) move about 0.4 Å inwards, and 4 atoms have between them formed 2 Se–Se bonds of 2.46 Å.", "The study in r²SCAN has these doubts, which the hybrid hasn't tested. With the Fermi level at the conduction-band bottom, Zn on Ga's site and a distant vacancy of Zn together cost 1.6 eV less, so there this vacancy may turn into such a pair.", "The charge 0 is stable by only 0.07 eV, which is within this method's error, so it may not be stable at all.", "Separate calculations, on this crystal or similar ones, suggest that, at a charge of −2 or −3, the vacancy may have a lower structure than this search found, in which an atom of another element has left its own site for the empty one. So the values that this is estimated to change most aren't given, and others may be off by some tenths of an eV. The other values and notes are for the structures that were found, which may persist behind a barrier that wasn't calculated.", "The remaining notes are on the crystal's structure and ground state.", "Learned potentials relaxed some other structures of this formula and put them higher, and DFT didn't calculate them, so one may still be lower."]}, "run_times": {"this_property": ["Our DFT code, r²SCAN single point (8 atoms, 75 k-points): 5 s on 4 vCPUs (Intel Xeon 6975P-C).", "Our DFT code, HSE06 single point (8 atoms, 75 k-points): 35 s on 16 vCPUs (AMD EPYC).", "Our DFT code, r²SCAN single point with band energies (8 atoms, 5×5×5 k-mesh, bands at 4 k-points): 9 s on 4 vCPUs (AMD EPYC).", "Our DFT code, r²SCAN DFPT Γ-point phonons, permittivity and Born charges with their ground state (8 atoms, 147 k-points, 8×8×8 k-mesh for the density and further k-points of its own for the field's response): 74 s on 16 vCPUs (AMD EPYC).", "pydefect, finite-size charge corrections, 42 runs: 2 to 4 s each on 4 vCPUs, summing to 1.8 min.", "Its runs, timed or not, include those on the perfect crystal, and the semilocal search for the defect's structures."]}}